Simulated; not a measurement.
{"material": "amorphous SiO₂/largely crystalline HfO₂ with an oxide layer of 50% Ga and 50% In", "family": "dipole layers between amorphous silica and largely crystalline hafnia", "design": {"dopant": "Ga", "codopant": "In", "share": 50}, "added_cations_1e14_per_cm2": {"Ga": 3.63, "In": 3.63}, "method": "Learned potentials made this structure. NEP89 quenched the two films, and PET-MAD relaxed them, and then, with every mass set to 25 u, melted the middle of the stack at 5000 K, held it at 3200 K for 4.5 ps, cooled it to 1400 K in 9 ps and then to 100 K, and relaxed it. r²SCAN at 500 eV (PAW, Γ point, dipole correction) then relaxed it for up to 12 steps, towards 0.12 eV/Å. Atoms tagged 0 stayed where the potentials put them, and those tagged 2 moved as one body. The undoped stacks' and crystalline oxides' values were calculated beforehand in the DFT code, with the same PAW files. A threshold shift is the vacuum step of a blank, which is the same stack with a layer of HfO₂, less this stack's.", "check_against_measurements": "This method missed its check: for six elements, differences between mean shifts were 0.32 V off, where 0.25 was allowed and predicting no change gives 0.44. That supports a large change's direction, and not its size. The other quantities are unchecked. No measured shift was compared for Ga. No measured shift was compared for In.", "limits": "There is no silicon channel, gate metal or fixed charge, and the layer was put at the interface by hand. The potentials have no explicit long-range electrostatics. PET-MAD's energies favour large dipoles more than r²SCAN's do, so it probably exaggerates differences between layers. The slab's free faces can set its gap. The melt's height is fixed by an assumed volume for each oxide, which the added thickness mostly repeats.", "note": "This is one small glass. Its step scatters from glass to glass by 0.6 to 1.2 V, depending on the layer, so only the mean of many is a prediction. A state's shares are as the DFT code divides it among the atoms, and another division would give other shares.", "zero_of_the_shifts": "The blank only adds HfO₂ to HfO₂, which should shift nothing, yet its vacuum step lies 0.26 ± 0.05 V from that of the stack with no layer, for an unknown cause. So the zero of these shifts is unsure by about that much, and those from the blank were mostly more negative than the measured ones. This layer's mean shift is negative from the blank and positive from the stack with no layer, so the calculation doesn't show which way it moves a threshold.", "threshold_shift_of_all_cells_V": {"mean": -0.091, "standard_error": 0.069, "cells": 128, "mean_from_the_stack_with_no_layer": 0.173}, "r2SCAN": {"vacuum_step_hafnia_less_silica_eV": -1.548, "slab_gap_eV": 3.092, "highest_filled_state_shares": {"O": 0.95, "Si": 0.0, "Hf": 0.04, "Ga": 0.0, "In": 0.0}, "lowest_empty_state_shares": {"O": 0.55, "Si": 0.03, "Hf": 0.05, "Ga": 0.06, "In": 0.31}, "threshold_shift_V": -0.277, "largest_force_left_eV_per_angstrom": 0.152, "dopants": {"Ga": {"effective_coordination_number": 3.71, "oxygen_bond_angstrom": 1.843, "share_of_its_oxygens_on_Si": 0.27, "share_of_its_oxygens_on_Hf": 0.6}, "In": {"effective_coordination_number": 4.21, "oxygen_bond_angstrom": 2.105, "share_of_its_oxygens_on_Si": 0.5, "share_of_its_oxygens_on_Hf": 0.5}}, "Si_O_Si_bridges": 43, "oxygens_on_one_Si": 10, "O_O_bonds": 0}, "structure_from_the_learned_potentials": {"cell_angstrom": [10.5, 10.5, 29.0], "elements": "O Si O O O O O O Si Si O O O Si O O O Si O O Si O O O Si Si O Si Si Si Si O O O O O O Si Si O Si O Si O O O O O Si Si O O O Si O O O Si O O Si O Si O O Si Si O O O O O Hf O O O Hf O O O O O O O O O Hf O Hf O O O O O O O Hf O O O O O Hf O Hf O O O Hf O Hf Hf Hf O O O Hf O Hf Hf O O O Hf Hf O Hf O Hf O O Hf O O O Hf O Hf Hf Hf O Hf O O O O Ga In In In O O Ga In O O Ga Ga O O O O O O", "tags": "11000011000111110101000110110001100010001001010111000100100101010110100021211122221122221212212211122111121222221212111121122122212211111212211111111111111111111111", "positions_angstrom": [[9.841, 3.936, 12.257], [0.783, 1.154, 9.424], [7.84, 9.416, 5.782], [8.157, 5.403, 7.571], [1.144, 0.239, 6.028], [3.814, 4.537, 5.769], [6.394, 8.625, 10.345], [6.627, 0.814, 9.867], [5.002, 1.686, 6.304], [2.759, 5.348, 6.732], [5.724, 2.92, 5.558], [3.551, 1.621, 11.374], [4.247, 10.089, 9.863], [3.155, 0.082, 10.974], [7.23, 4.588, 11.682], [4.494, 4.272, 12.236], [7.448, 3.324, 9.08], [8.85, 4.972, 11.505], [1.737, 1.59, 8.151], [2.972, 9.639, 12.256], [8.158, 5.497, 5.944], [0.932, 2.723, 5.83], [3.029, 6.828, 6.15], [9.235, 4.975, 9.934], [9.242, 8.085, 11.862], [9.995, 9.21, 8.834], [9.616, 8.596, 10.337], [0.463, 2.742, 12.122], [6.322, 9.556, 6.348], [4.019, 7.942, 6.766], [8.679, 4.283, 8.621], [5.346, 5.65, 10.1], [7.731, 8.42, 12.568], [1.177, 5.092, 6.63], [6.14, 9.698, 7.966], [0.122, 8.522, 5.786], [5.757, 10.039, 15.395], [4.744, 5.787, 8.628], [5.435, 4.437, 6.013], [9.903, 0.354, 8.884], [5.714, 4.417, 11.09], [5.652, 0.36, 5.688], [0.051, 3.935, 6.408], [4.369, 2.181, 13.777], [9.838, 3.474, 7.803], [5.388, 3.054, 10.298], [8.956, 8.503, 7.822], [1.689, 0.106, 10.263], [1.925, 6.348, 15.004], [6.25, 2.24, 9.198], [4.578, 7.365, 8.202], [5.369, 8.294, 5.934], [9.338, 4.465, 5.454], [6.162, 8.476, 11.959], [8.583, 6.984, 5.543], [2.973, 9.179, 6.675], [0.435, 2.32, 10.519], [1.333, 9.26, 6.632], [5.412, 1.902, 7.849], [1.991, 3.234, 12.589], [9.041, 8.372, 6.2], [5.382, 7.166, 12.431], [1.845, 1.586, 6.531], [5.576, 9.87, 12.443], [5.596, 4.886, 7.575], [3.564, 2.78, 12.51], [5.831, 9.91, 9.529], [3.397, 1.702, 6.121], [7.954, 0.475, 14.018], [3.217, 5.222, 8.314], [0.969, 8.95, 8.189], [6.674, 5.241, 5.314], [6.559, 7.758, 23.26], [4.424, 1.189, 17.761], [0.015, 6.02, 23.633], [1.479, 5.925, 19.574], [8.52, 9.501, 18.113], [9.392, 2.695, 19.943], [2.457, 9.516, 23.68], [5.262, 9.507, 23.629], [2.776, 4.26, 21.856], [0.056, 4.271, 21.67], [4.587, 9.484, 19.94], [6.695, 2.577, 19.272], [2.458, 6.01, 23.674], [8.031, 0.761, 21.869], [6.558, 0.759, 23.256], [7.704, 9.512, 23.686], [0.258, 4.251, 19.574], [0.062, 0.762, 21.673], [9.199, 6.466, 11.97], [0.008, 2.523, 23.624], [2.781, 0.761, 21.865], [9.042, 9.804, 16.128], [5.312, 7.752, 21.671], [8.034, 7.765, 21.875], [2.848, 2.463, 18.342], [4.149, 2.426, 20.018], [7.454, 7.273, 16.273], [5.305, 4.257, 21.663], [2.452, 2.515, 23.675], [6.725, 10.499, 18.26], [5.414, 0.82, 19.567], [9.338, 9.608, 19.988], [9.706, 0.992, 14.899], [0.064, 7.777, 21.68], [1.505, 3.991, 17.709], [8.028, 4.267, 21.863], [3.896, 6.01, 22.146], [7.699, 2.512, 23.675], [9.146, 6.015, 22.159], [1.308, 4.264, 23.253], [2.986, 5.969, 18.111], [5.311, 0.754, 21.668], [1.353, 9.599, 19.832], [5.261, 6.003, 23.625], [5.445, 7.626, 19.567], [9.73, 7.768, 18.058], [0.562, 7.809, 19.588], [8.187, 6.277, 18.441], [5.257, 2.51, 23.622], [9.783, 2.675, 15.989], [4.855, 6.924, 17.726], [1.314, 7.765, 23.263], [1.308, 0.764, 23.258], [4.138, 6.029, 20.012], [3.897, 9.511, 22.152], [7.704, 6.008, 23.684], [9.141, 2.516, 22.15], [6.726, 5.919, 19.893], [0.014, 9.523, 23.644], [3.892, 2.511, 22.145], [7.106, 2.086, 16.435], [6.836, 4.844, 17.649], [7.256, 8.069, 18.87], [8.27, 2.675, 17.898], [9.452, 4.507, 17.863], [6.554, 4.26, 23.251], [0.33, 0.778, 19.574], [9.15, 9.516, 22.164], [2.782, 7.763, 21.868], [5.587, 4.299, 19.46], [1.482, 2.536, 19.836], [9.44, 5.974, 20.026], [0.521, 5.509, 15.168], [9.342, 0.936, 18.128], [0.199, 4.214, 16.361], [1.623, 9.447, 16.808], [1.516, 9.273, 13.531], [5.929, 0.866, 13.715], [1.033, 0.056, 15.145], [4.077, 4.158, 18.122], [4.466, 5.994, 13.482], [7.597, 8.907, 14.889], [2.672, 6.204, 13.571], [5.484, 5.468, 14.835], [5.917, 0.759, 16.722], [5.979, 6.107, 16.397], [2.894, 5.83, 16.166], [0.011, 1.58, 13.142], [1.72, 7.989, 15.178], [2.053, 7.857, 18.036], [1.666, 0.834, 17.859], [10.173, 8.742, 12.963]]}, "structure_after_r2SCAN": {"cell_angstrom": [10.5, 10.5, 29.0], "elements": "O Si O O O O O O Si Si O O O Si O O O Si O O Si O O O Si Si O Si Si Si Si O O O O O O Si Si O Si O Si O O O O O Si Si O O O Si O O O Si O O Si O Si O O Si Si O O O O O Hf O O O Hf O O O O O O O O O Hf O Hf O O O O O O O Hf O O O O O Hf O Hf O O O Hf O Hf Hf Hf O O O Hf O Hf Hf O O O Hf Hf O Hf O Hf O O Hf O O O Hf O Hf Hf Hf O Hf O O O O Ga In In In O O Ga In O O Ga Ga O O O O O O", "tags": "11000011000111110101000110110001100010001001010111000100100101010110100021211122221122221212212211122111121222221212111121122122212211111212211111111111111111111111", "positions_angstrom": [[9.828, 3.958, 12.25], [0.761, 1.181, 9.398], [7.84, 9.416, 5.782], [8.157, 5.403, 7.571], [1.144, 0.239, 6.028], [3.814, 4.537, 5.769], [6.395, 8.64, 10.276], [6.624, 0.826, 9.874], [5.002, 1.686, 6.304], [2.759, 5.348, 6.732], [5.724, 2.92, 5.558], [3.469, 1.815, 11.162], [4.233, 10.151, 9.853], [3.137, 0.225, 10.922], [7.248, 4.635, 11.692], [4.481, 4.355, 12.188], [7.448, 3.324, 9.08], [8.854, 5.018, 11.503], [1.737, 1.59, 8.151], [2.952, 9.981, 12.32], [8.158, 5.497, 5.944], [0.932, 2.723, 5.83], [3.029, 6.828, 6.15], [9.227, 4.996, 9.93], [9.293, 8.124, 11.849], [9.995, 9.21, 8.834], [9.673, 8.601, 10.33], [0.479, 2.813, 12.022], [6.322, 9.556, 6.348], [4.019, 7.942, 6.766], [8.679, 4.283, 8.621], [5.381, 5.666, 10.075], [7.774, 8.525, 12.464], [1.177, 5.092, 6.63], [6.14, 9.698, 7.966], [0.122, 8.522, 5.786], [6.031, 10.308, 15.255], [4.744, 5.787, 8.628], [5.435, 4.437, 6.013], [9.903, 0.354, 8.884], [5.742, 4.467, 11.092], [5.652, 0.36, 5.688], [0.051, 3.935, 6.408], [4.324, 2.208, 13.612], [9.838, 3.474, 7.803], [5.444, 3.075, 10.337], [8.956, 8.503, 7.822], [1.648, 0.136, 10.253], [2.125, 6.996, 14.679], [6.248, 2.251, 9.201], [4.578, 7.365, 8.202], [5.369, 8.294, 5.934], [9.338, 4.465, 5.454], [6.197, 8.485, 11.881], [8.583, 6.984, 5.543], [2.973, 9.179, 6.675], [0.434, 2.408, 10.426], [1.333, 9.26, 6.632], [5.412, 1.902, 7.849], [1.973, 3.365, 12.511], [9.041, 8.372, 6.2], [5.55, 7.118, 12.337], [1.845, 1.586, 6.531], [5.554, 9.832, 12.404], [5.596, 4.886, 7.575], [3.538, 2.892, 12.379], [5.812, 9.94, 9.513], [3.397, 1.702, 6.121], [8.008, 0.849, 13.677], [3.217, 5.222, 8.314], [0.969, 8.95, 8.189], [6.674, 5.241, 5.314], [7.069, 8.343, 22.882], [4.948, 1.794, 17.371], [0.525, 6.604, 23.255], [1.967, 6.459, 19.205], [8.961, 10.054, 17.862], [9.858, 3.245, 19.529], [2.967, 10.1, 23.302], [5.772, 10.092, 23.251], [3.286, 4.845, 21.478], [0.566, 4.856, 21.292], [5.028, 10.042, 19.575], [7.152, 3.103, 18.947], [2.968, 6.594, 23.296], [8.541, 1.346, 21.491], [7.067, 1.343, 22.878], [8.213, 10.096, 23.308], [0.744, 4.831, 19.2], [0.572, 1.347, 21.295], [9.217, 6.509, 11.97], [0.518, 3.107, 23.246], [3.291, 1.345, 21.487], [9.022, 10.231, 15.855], [5.822, 8.337, 21.293], [8.544, 8.35, 21.497], [3.321, 3.046, 17.934], [4.605, 3.036, 19.639], [7.862, 7.426, 15.894], [5.815, 4.842, 21.285], [2.961, 3.099, 23.297], [7.194, 11.057, 18.03], [5.841, 1.399, 19.21], [9.81, 10.205, 19.677], [9.555, 1.493, 14.868], [0.574, 8.361, 21.302], [1.951, 4.546, 17.297], [8.538, 4.851, 21.485], [4.406, 6.594, 21.768], [8.209, 3.096, 23.297], [9.656, 6.6, 21.781], [1.818, 4.848, 22.875], [3.431, 6.512, 17.7], [5.821, 1.339, 21.29], [1.791, 10.151, 19.398], [5.771, 6.588, 23.247], [5.875, 8.18, 19.164], [10.18, 8.348, 17.688], [1.026, 8.33, 19.21], [8.623, 6.81, 18.01], [5.766, 3.095, 23.244], [10.055, 3.318, 15.673], [5.336, 7.37, 17.33], [1.824, 8.35, 22.885], [1.818, 1.349, 22.88], [4.609, 6.593, 19.64], [4.407, 10.096, 21.774], [8.214, 6.593, 23.306], [9.651, 3.1, 21.772], [7.183, 6.476, 19.454], [0.523, 10.108, 23.266], [4.402, 3.096, 21.767], [7.769, 2.334, 16.053], [7.337, 5.162, 17.328], [7.668, 8.605, 18.406], [8.735, 3.264, 17.595], [9.915, 5.084, 17.561], [7.064, 4.844, 22.873], [0.83, 1.358, 19.177], [9.66, 10.1, 21.786], [3.292, 8.348, 21.49], [6.033, 4.833, 19.094], [1.957, 3.125, 19.446], [9.923, 6.592, 19.642], [0.726, 6.201, 14.961], [9.864, 1.462, 17.691], [0.576, 4.774, 16.002], [2.035, 9.999, 16.521], [1.255, 10.026, 13.365], [5.951, 0.978, 13.457], [0.911, 0.565, 15.155], [4.558, 4.727, 17.71], [4.526, 6.099, 13.438], [7.833, 9.141, 14.603], [2.802, 6.576, 13.269], [5.64, 5.489, 14.69], [6.422, 1.143, 16.408], [6.367, 6.323, 16.063], [3.196, 6.488, 15.777], [0.096, 1.565, 12.977], [1.978, 8.621, 14.842], [2.544, 8.398, 17.711], [2.207, 1.403, 17.512], [10.156, 8.813, 12.99]]}, "run_times": ["melt and quench of 2 cells with the learned potential PET-MAD, 64 runs (164 atoms): 2,065 to 4,685 s each on 4 vCPUs (AMD EPYC, Intel Xeon).", "r²SCAN relaxation, 128 runs (164 atoms): 97 to 764 s each on 16 vCPUs (AMD EPYC, Intel Xeon).", "HSE06 single point, 4 runs (164 atoms): 404 to 773 s each on 16 vCPUs (AMD EPYC, Intel Xeon)."]}